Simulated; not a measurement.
{"formula": "Ba3Sb2S7", "space_group": "C2/c", "property": "point defect", "of": {"defect": "Ba vacancy", "site": ["Ba", "8f", 0.131, 0.2551, 0.4428]}, "method": {"name": "HSE06 supercell at one k-point, with the atoms held where r²SCAN+rVV10 left them after a search in PBEsol, and corrected for its size", "program": "VASP 6.6.1, with our DFT code for the band gap and the permittivities, and pydefect 0.10.1 for the correction"}, "notes": ["Charges from +4 to −2 were calculated, in a supercell of 48 atoms whose images lie 11.0 Å apart. There, at one mean-value k-point, away from Γ, VASP relaxed 26 defect structures with PBEsol, and then, with r²SCAN+rVV10, the best at each charge that the defect held. A relaxation stops, often at its first step in the second functional, once it is predicted to gain under 4 meV more in the first or 8 meV in the second, and that gain is counted. One that runs out of steps may have up to 50 meV left. The size correction (after Kumagai and Oba) uses a static permittivity of 10.5 to 12.3 by axis. Of three sites it is on the one that is lowest at a charge of 0, by 0.37 and 0.51 eV in PBEsol. Its other charges were started only there, and on another site its levels may differ.", "VASP then ran HSE06 on seven of the defect's structures and on the perfect cell, with the atoms held. Those are the states that were stable in r²SCAN or might become so, and the hybrid hasn't tested any other charge. The valence-band top is the perfect cell's highest level, moved by r²SCAN's step from its k-point to the true top, and the gap of 2.8 eV is HSE06's by our DFT code. These values leave out spin–orbit coupling, which hardly changes the ground state's gap.", "Only the nearest neighbours are listed, so longer bonds may be left out.", "The remaining notes are on the crystal's structure and ground state.", "The gap in r²SCAN+rVV10 is typically 20 to 30% too narrow, by our tests."], "caution": "Some of these results are doubtful; see the notes after them.", "values": {"host_band_gap_eV": 2.78, "stable_charges": [4, 2, 0, -2], "further_charges_may_be_stable": true, "transition_levels": [{"charges": "+4/+2", "above_valence_band_eV": 0.06, "below_conduction_band_eV": 2.73}, {"charges": "+2/0", "above_valence_band_eV": 0.7, "below_conduction_band_eV": 2.09}, {"charges": "0/-2", "above_valence_band_eV": 1.27, "below_conduction_band_eV": 1.51}]}, "structure": {"cell": {"a": 18.337, "b": 12.249, "c": 13.159, "beta": 110.14}, "sites": [["Ba", "8f", 0.0982, 0.0038, 0.1727], ["Ba", "8f", 0.1061, 0.4988, 0.1766], ["Ba", "8f", 0.131, 0.2551, 0.4428], ["Sb", "8f", 0.0836, 0.2769, 0.9079], ["Sb", "8f", 0.2304, 0.0283, 0.9897], ["S", "8f", 0.0523, 0.251, 0.6278], ["S", "8f", 0.0542, 0.2539, 0.1804], ["S", "8f", 0.0791, 0.4796, 0.9122], ["S", "8f", 0.0856, 0.0083, 0.9153], ["S", "8f", 0.1418, 0.2517, 0.1137], ["S", "8f", 0.2458, 0.1013, 0.6349], ["S", "8f", 0.2476, 0.1033, 0.362]], "relaxed_in": "r²SCAN+rVV10", "starting_structure": "a calculated one from the Materials Project"}, "ground_state": {"method": "r²SCAN+rVV10", "program": "our DFT code", "energy_above_hull_meV_per_atom": 0, "magnetic_order": "none"}, "notes_on_the_results": {"notes": ["As the Fermi level rises through the gap, the defect's charge seems to go from +4 to +2, then 0, then −2. (+4/+2) lies 0.06 eV above the valence-band top and 2.73 eV below the conduction-band bottom. It takes more than one electron at once, but there the charge +3 lies 0.08 eV higher, so near that a negative U isn't shown. (+2/0) lies 0.70 eV above the valence-band top and 2.09 eV below the conduction-band bottom. It takes more than one electron at once, but there the charge +1 lies 0.01 eV higher, so near that a negative U isn't shown. (0/−2) lies 1.27 eV above the valence-band top and 1.51 eV below the conduction-band bottom. It takes more than one electron at once (negative U), and there the charge −1 lies 0.16 eV higher.", "Counting from the valence-band top, the study from r²SCAN+rVV10's energies, in the same gap, has (+3/+2) at 0.10 eV; (+2/+1) at 0.62 eV; (+1/0) at 0.73 eV; (0/−2) at 1.17 eV. Not all of that study's levels are settled.", "At a charge of 0, one S atom nearby moves 2.7 Å, into the empty site, and then has 2 S at 2.08 Å, while one other S atom moves 2.0 Å towards the site, and 4 atoms have between them formed 1 S–S bond of 2.08 Å and 1 S–Sb bond of 2.88 Å. At a charge of −2, its 9 nearest S (at first 3.22 to 3.37 Å away) move by up to 0.3 Å outwards and 0.1 Å inwards, and its nearest Sb (at first 3.87 Å away) moves by under 0.05 Å on average. At a charge of +2, one S atom nearby moves 2.6 Å towards the site, and then has 2 S at 2.07 Å, while one other S atom moves 1.9 Å towards the site, and 4 atoms have between them formed 1 S–S bond of 2.07 Å and 1 S–Sb bond of 2.55 Å. At a charge of +4, one S atom nearby moves 3.0 Å, into the empty site, and then has 2 S at 2.08 to 2.11 Å, while one other S atom moves 2.1 Å towards the site, and 5 atoms have between them formed 2 S–S bonds of 2.05 to 2.11 Å and 1 S–Sb bond of 2.52 Å.", "At a charge of +4 and +2 at least one starting structure didn't settle, or rearranged the whole cell, and is left out. That near the valence-band top, and at so high a charge, (+4/+2) may not lie in the gap at all, given the error of the correction for the cell's size.", "The study in r²SCAN has these doubts, which the hybrid hasn't tested. Two or more of the vacancy's holes can bond the anions around it in many ways, and the search began from few of those. In our tests on cations' vacancies a wider one lowered some states by over 1 eV, and changed the stable charges of 25 of 38, mostly by adding a positive one low in the gap. So at the charges that hold that many holes the energy may be too high, and a stable charge or a level may be missing or wrong. A separate search, for the crystal's doping limits, found this defect lower, with a formation energy at the valence-band top of 4.06 eV at a charge of −2, though perhaps on another site. So a stable charge or a level may be missing or wrong here.", "In the study in r²SCAN, the last hole at a charge of +4 is bound hardly more deeply, if at all, than one that traps itself in the perfect crystal, which gains perhaps 0.24 eV with its self-interaction avoided. So it may belong or pass to the host, and that charge may not be stable. HSE06 often makes so wide a gap too narrow, by a few tenths of an eV or, in the widest, by over 2 eV, so levels may lie further from one edge or both than is given, and one just inside the true gap may be missed."], "on_the_method": {"known_error": "This sort of defect wasn't checked systematically, but donors' levels deeper than 0.1 eV were 0.3 eV from measured ones on average, and anion vacancies' 0.5 eV."}}, "run_times": {"this_property": ["Our DFT code, r²SCAN single point, 2 runs (48 atoms): 11 s (9 k-points) and 28 s (30 k-points) on 16 vCPUs (AMD EPYC).", "Our DFT code, r²SCAN single point with band energies, 3 runs (48 atoms, 9 k-points): from 45 s (bands at 37 k-points) to 59 s (bands at 34 k-points) on 16 vCPUs (AMD EPYC), summing to 2.5 min.", "Our DFT code, HSE06 single point with band energies (48 atoms, 4 k-points, bands at 3 k-points): 7.3 min on 32 vCPUs (AMD EPYC).", "Our DFT code, r²SCAN single point with band energies (48 atoms, 18 k-points, bands at 4 k-points): 16 s on 16 vCPUs (AMD EPYC).", "Our DFT code, r²SCAN DFPT Γ-point phonons, permittivity and Born charges with their ground state (48 atoms, 16 k-points, further k-points of its own for the field's response): 5.2 min on 16 vCPUs (AMD EPYC).", "pydefect, finite-size charge corrections, 33 runs: 2 to 3 s each on 4 vCPUs (AMD EPYC), summing to 81 s.", "Its runs, timed or not, include those on the perfect crystal, and the semilocal search for the defect's structures."]}}